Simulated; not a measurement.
{"formula": "Ba2CaAl2P4", "space_group": "C2/m", "property": "point defect", "of": {"defect": "interstitial H"}, "method": {"name": "r²SCAN+rVV10 supercell at one k-point, searched from several starting structures in PBEsol, corrected for its size, and set against HSE06's band edges", "program": "VASP 6.6.1, with our DFT code for the band edges and the permittivity, and pydefect 0.10.1 for the correction", "known_error": "Hydrogen's levels were 0.07 eV from measured ones on average in eight semiconductors; formation energies were 0.5 eV off for Schottky and Frenkel pairs, nearly all in halides, and a like calculation of neutral oxygen vacancies was 0.8 eV off."}, "notes": ["Charges from +1 to −1 were calculated, in a supercell of 54 atoms whose images lie 10.7 Å apart. There, at one mean-value k-point, away from Γ, VASP relaxed twelve defect structures with PBEsol, and then, with r²SCAN+rVV10, the best at each charge that the defect held. A relaxation stops, often at its first step in the second functional, once it is predicted to gain under 4 meV more in the first or 8 meV in the second, and that gain is counted. One that runs out of steps may have up to 50 meV left. The size correction (after Kumagai and Oba) uses a static permittivity of 14.5 to 17.1 by axis.", "H₂ is taken as no richer than at 1000 K and 1 bar, and all else is at 0 K.", "Only its likeliest places were calculated, so a lower one may have been missed. Only the nearest neighbours are listed, so longer bonds may be left out."], "caution": "The crystal's structure or ground state is in some doubt; see the notes after the results.", "values": {"host_band_gap_eV": 1.01, "stable_charges": [1, -1], "transition_levels": [{"charges": "+1/-1", "above_valence_band_eV": 0.84, "below_conduction_band_eV": 0.17}], "formation_energy_with_fermi_level_at_valence_band_top_eV": {"+1": 0.4, "-1": 2.09}, "formation_energy_with_fermi_level_in_mid_gap_eV": 0.91, "growth_for_these_energies": {"favours_the_defect": "most", "chemical_potentials_from_elements_at_0_K_eV": {"H": -0.71}, "in_equilibrium_with": ["H₂ gas at 1000 K and 1 bar"]}}, "structure": {"cell": {"a": 15.568, "b": 4.015, "c": 7.581, "beta": 109.69}, "sites": [["Ba", "4i", 0.1233, 0, 0.5421], ["Ca", "2a", 0, 0, 0], ["Al", "4i", 0.329, 0, 0.0229], ["P", "4i", 0.2109, 0, 0.1747], ["P", "4i", 0.4723, 0, 0.2469]], "relaxed_in": "r²SCAN+rVV10", "starting_structure": "a calculated one from the Alexandria database"}, "ground_state": {"method": "r²SCAN+rVV10", "program": "our DFT code", "energy_above_hull_meV_per_atom": 6, "magnetic_order": "none"}, "notes_on_the_results": {"notes": ["Aligned by the mean electrostatic potential, HSE06's valence-band top lies 0.27 eV below r²SCAN+rVV10's, and its conduction-band bottom 0.11 eV above r²SCAN+rVV10's, whose gap is 0.64 eV with the supercell's settings. Unless it is said below, a deep level stays put while those edges move, so its depth changes by that edge's shift.", "The level (+1/−1) takes more than one electron at once (negative U), and there the charge 0 lies 0.15 eV higher by a hydrogen-like estimate.", "At a charge of +1, it has 1 P at 1.46 Å. At a charge of −1, it has 3 Ba at 2.47 to 2.50 Å and 3 P at 2.92 to 2.99 Å.", "The remaining notes are on the crystal's structure and ground state.", "At its size, the gap in r²SCAN+rVV10 is typically 20 to 40% too narrow, by our tests, and can be under half the real one."]}, "run_times": {"this_property": ["Our DFT code, r²SCAN single point, 2 runs (9 atoms): 9 s (48 k-points) and 17 s (200 k-points) on 4 vCPUs (AMD EPYC).", "Our DFT code, r²SCAN single point with band energies (9 atoms, 108 k-points, bands at 179 k-points): 9 s on 16 vCPUs (AMD EPYC).", "Our DFT code, r²SCAN single point with band energies, 2 runs (9 atoms, 108 k-points): 12 s (bands at 37 k-points) and 20 s (bands at 32 k-points) on 4 vCPUs (AMD EPYC).", "Our DFT code, HSE06 single point with band energies (9 atoms, 80 k-points, bands at 3 k-points): 2.0 min on 16 vCPUs (AMD EPYC).", "Our DFT code, r²SCAN single point with band energies (9 atoms, 96 k-points, bands at 4 k-points): 12 s on 4 vCPUs (AMD EPYC).", "Our DFT code, r²SCAN DFPT Γ-point phonons, permittivity and Born charges with their ground state (9 atoms, 200 k-points, 945-point k-mesh for the density and further k-points of its own for the field's response): 1.7 min on 16 vCPUs (AMD EPYC).", "pydefect, finite-size charge corrections, 12 runs: 2 to 3 s each on 4 vCPUs (Intel Xeon), summing to 27 s.", "Its runs, timed or not, include those on the perfect crystal, and any on an element, but not those behind its hull of competing phases."]}}